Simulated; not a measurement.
{"film": "borophosphosilicate glass with three B and two P to 14 Si", "guest": "Au", "charge": "+1", "method": "Plane-wave PAW DFT in our DFT code, at Γ, in fixed periodic cells with one added atom of the guest. Many starts were proposed by a learned potential, and r²SCAN found every structure here, with a cutoff of 330 eV, coarse grids and a held total spin. Energies are single points at those structures, with a free spin and the program's search for lower electronic states, in r²SCAN, r²SCAN+rVV10 and PBEsol at 570 eV, and in HSE06 and DD-PBE0 at 510 eV. (The cutoffs are smooth, and the program's warnings quote their upper ends, 10% higher.) Another method may prefer another site, spin or path than r²SCAN's. DD-PBE0 is PBE0 with 1/ε∞ of exact exchange, here 0.46. A full shell with a wide gap was tested for a magnetic state only in r²SCAN. There is no spin–orbit coupling, and no thermal or zero-point term. A cell's highest filled and lowest empty Kohn–Sham levels are given where they lie at the guest, shifted for its images, which can put them outside the gap.", "cells": "The film is modelled by 5 periodic cells, with no surface, which were chosen from 12 for a low energy and a wide gap. Each was built from chosen groups, with no dangling bond, by Wooten, Winer and Weaire's bond switching on our own rough springs, at a chosen 2.18 g/cm³, so its chemistry is assumed, and a deposited film has more defects. The learned potential PET-MAD-S 1.6 then relaxed each, with or without a brief anneal, and kept whichever of 40 or more local disturbances lowered it, and r²SCAN+rVV10 relaxed it to zero stress. This record uses 2 of them.", "check_against_measurements": "This film and charge haven't been checked. In the method's main check, which it missed, singly charged ions' barriers in SiO₂ and As₂Se₃ were about a quarter too low. Six looser comparisons were from 56% too low to 31% too high, and four disputed or doubtful measurements were missed by factors of 2 to 9.", "known_errors": "Cells' barriers scatter by a median 21% of their mean. A missed chain leaves a barrier too high, and a missed site too low. Searched twice as hard from another seed, 11 barriers under 2.8 eV moved by a mean of 7% (37% at worst). Higher ones are usually too high: 11 moved by a mean of 12% (39% at worst), mostly downwards. The RPA, at r²SCAN's structures, differed from 113 full shells' barriers by a mean of 4%, and VASP's r²SCAN from 14 barriers by 1%. In cells four times as large, 9 barriers at charge +1 moved by a mean of 1.4%, and 3 other saddles weren't found again. Real films have rarer and deeper traps, and other defects, than a few small cells do.", "film_alone": {"atoms_in_a_cell": {"Si": 28, "B": 6, "P": 4, "O": 75}, "density_g_per_cm3": 2.26, "r²SCAN_permittivity_at_Γ_as_a_median_of_three_cells": {"static": 3.95, "optical": 2.19}, "gap_at_Γ_eV": {"r²SCAN": 5.89, "r²SCAN+rVV10": 5.76, "PBEsol": 5.25, "HSE06": 7.01, "DD-PBE0": 9.91}}, "definitions": "A cell's barrier is the highest top on the lowest chain of hops found that takes the guest from its lowest site to a site at least 10 Å away, and counts from the lowest site. The search, in r²SCAN, pulled the guest from the low sites in many directions, ran elastic bands between some of them, converged the saddles that mattered, and relaxed to both sides of each. The other methods were run only at the first site and r²SCAN's one or two highest tops, so they can miss their own highest. It's that atom's own barrier, with no field and no other defect. The charge is the whole cell's, and the barrier has no correction for its images. The film's strain energy is that of its atoms as they stand, with the guest taken away, over the untouched film. Its lasting change compares the last site with the first, each emptied and relaxed. Two of the film's atoms count as bonded up to 0.33 Å over their covalent radii's sum, unless both are Si, Ge, B or P and they share two or more N, O or C neighbours. A bond is listed as broken or made only if their distance also changes by over 0.5 Å, and a metal's contacts with metals, Si or Ge aren't listed.", "this_charge's_mean_energy_over_the_stablest_at_mid-gap_eV": {"r²SCAN": 0.0, "HSE06": 0.0}, "mean_barrier_eV": {"r²SCAN": 1.84, "r²SCAN+rVV10": 1.82, "PBEsol": 1.8, "HSE06": 1.88, "DD-PBE0": 1.92}, "methods_spread_percent_of_r²SCAN's": 7, "methods_agree_on_the_cells'_order": true, "rates": {"about": "log₁₀ of the rate a second of such a move, from each method's mean barrier, with an assumed prefactor of 10¹³ a second, no field, and the film and the charge unchanged. An error of 0.2 eV is 1.5 powers of ten at 400 °C.", "100 °C": {"r²SCAN": -11.9, "r²SCAN+rVV10": -11.6, "PBEsol": -11.3, "HSE06": -12.4, "DD-PBE0": -12.9, "r²SCAN's_slowest_and_fastest_cells": [-15.5, -8.3]}, "400 °C": {"r²SCAN": -0.8, "r²SCAN+rVV10": -0.6, "PBEsol": -0.5, "HSE06": -1.1, "DD-PBE0": -1.4, "r²SCAN's_slowest_and_fastest_cells": [-2.8, 1.2]}}, "by_cell": {"cell 1": {"search": "177 pulls and 9 bands met 87 sites and 15 converged saddles, in 7,610 force calls, of which the last 4,131 gained little or nothing.", "barrier_eV": {"r²SCAN": 2.11, "r²SCAN+rVV10": 2.1, "PBEsol": 2.16, "HSE06": 2.11, "DD-PBE0": 2.17}, "r²SCAN": {"lowest_site": {"film's_bonds_changed": {"broken": {"Si–O": 1}, "made": {"Si–O": 1}}, "neighbours_Å": "O 1.99, O 2.00", "guest's_Bader_charge_e": 0.56, "cell's_moment_μB": 0, "highest_filled_level": {"over_the_film's_valence_edge_eV": 0.09, "share_on_the_guest": 0.75}, "film's_strain_energy_eV": 0.84, "atoms_within_3.6_Å_of_the_guest_xyz": "O -0.84 -1.81 0.03; O 0.80 1.83 -0.11; O -1.24 -0.12 -2.60; P 1.25 2.54 1.12; O 1.19 1.66 2.38; P -0.33 -3.15 0.39; O 3.02 -1.35 0.27; B 3.11 -0.82 -1.00; O 1.09 -3.13 0.99"}, "highest_top": {"distance_from_the_lowest_site_Å": 10.8, "film's_bonds_changed_since_then": "none", "neighbours_Å": "O 2.29, O 2.32", "guest's_Bader_charge_e": 0.66, "cell's_moment_μB": 0, "lowest_empty_level": {"over_the_film's_valence_edge_eV": 2.26, "share_on_the_guest": 0.6}, "film's_strain_energy_eV": 0.78, "atoms_within_3.6_Å_of_the_guest_xyz": "O 1.84 -1.35 -0.13; O -0.67 1.20 1.86; O 2.78 1.08 -0.17; B -1.27 0.28 2.73; O 0.80 -1.00 -2.76; O -2.12 -0.61 2.18; O -3.08 -0.87 -0.23; O 1.18 2.65 -1.41; Si 3.19 -0.43 0.07; Si 2.17 2.57 -0.13; O 1.38 2.82 1.26; Si 0.02 2.71 2.09; Si 1.69 -2.98 -0.35"}, "hops": [{"top_eV": 1.11, "neighbours_at_the_top_Å": "O 2.20, O 2.30", "next_site_eV": 0.75, "neighbours_there_Å": "O 2.04, O 2.13", "guest_moves_Å": 2.6, "film's_largest_move_Å": 0.4}, {"top_eV": 1.03, "neighbours_at_the_top_Å": "O 2.07, O 2.42, O 2.44", "next_site_eV": 0.54, "neighbours_there_Å": "O 2.01, O 2.05", "guest_moves_Å": 1.6, "film's_largest_move_Å": 1.0}, {"top_eV": 1.39, "neighbours_at_the_top_Å": "O 2.11, O 2.41, O 2.45", "next_site_eV": 0.37, "neighbours_there_Å": "O 2.05, O 2.08", "guest_moves_Å": 3.6, "film's_largest_move_Å": 1.2, "lesser_sites_passed": 1}, {"top_eV": 1.04, "neighbours_at_the_top_Å": "O 2.14, O 2.31", "next_site_eV": 0.67, "neighbours_there_Å": "O 1.99, O 2.08", "guest_moves_Å": 1.9, "film's_largest_move_Å": 0.8}, {"top_eV": 2.11, "neighbours_at_the_top_Å": "O 2.29, O 2.32", "next_site_eV": 1.88, "neighbours_there_Å": "O 2.08, O 2.09", "guest_moves_Å": 3.4, "film's_largest_move_Å": 0.6, "lesser_sites_passed": 1}], "film's_bonds_changed_at_the_end": "none", "lasting_change_in_the_film_eV": 0.11}}, "cell 2": {"search": "5 paths that a learned potential proposed, 186 pulls and 7 bands met 75 sites and 15 converged saddles, in 7,342 force calls, of which the last 3,663 gained little or nothing.", "barrier_eV": {"r²SCAN": 1.58, "r²SCAN+rVV10": 1.54, "PBEsol": 1.44, "HSE06": 1.66, "DD-PBE0": 1.68}, "r²SCAN": {"lowest_site": {"film's_bonds_changed": "none", "neighbours_Å": "O 2.05, O 2.09", "guest's_Bader_charge_e": 0.54, "cell's_moment_μB": 0, "highest_filled_level": {"over_the_film's_valence_edge_eV": -0.28, "share_on_the_guest": 0.72}, "lowest_empty_level": {"over_the_film's_valence_edge_eV": 4.28, "share_on_the_guest": 0.39}, "film's_strain_energy_eV": 0.75, "atoms_within_3.6_Å_of_the_guest_xyz": "O -0.25 -1.77 -1.01; O 0.61 1.98 0.26; P 1.34 2.09 -1.05; O 2.35 0.91 -1.22; O -1.68 -1.48 1.80; O -1.97 1.12 -1.88; O -3.11 0.18 0.30; P 0.73 -2.29 -2.02; O 0.42 2.24 -2.30; O 2.08 -1.52 -2.10; Si -2.79 -0.28 1.81; Si -3.05 1.41 -0.72; Si -0.90 1.49 -3.02"}, "highest_top": {"distance_from_the_lowest_site_Å": 7.1, "film's_bonds_changed_since_then": "none", "neighbours_Å": "O 2.21, O 2.25, O 2.37", "guest's_Bader_charge_e": 0.55, "cell's_moment_μB": 0, "highest_filled_level": {"over_the_film's_valence_edge_eV": -0.56, "share_on_the_guest": 0.6}, "lowest_empty_level": {"over_the_film's_valence_edge_eV": 3.19, "share_on_the_guest": 0.44}, "film's_strain_energy_eV": 0.64, "atoms_within_3.6_Å_of_the_guest_xyz": "O 0.62 -1.97 -0.77; O -1.92 1.13 0.35; O 1.17 1.95 0.67; Si 2.17 -1.64 -0.24; O 0.94 0.05 -2.67; O -1.41 1.13 -2.22; O 2.12 -1.39 1.35; O 2.66 -0.37 -1.12; O -0.04 -1.14 2.84; Si -2.08 1.99 -1.05; P 1.02 1.98 2.14; B 2.19 0.34 -2.18; Si -1.94 1.50 1.95; O -0.47 1.84 2.58; P -0.53 -3.12 -0.64; Si 1.54 -0.85 2.75; O -1.31 -2.97 0.58; O 1.76 0.80 2.87; Si -0.34 0.77 -3.36"}, "hops": [{"top_eV": 0.32, "neighbours_at_the_top_Å": "O 2.28, O 2.46, O 2.61", "next_site_eV": 0.12, "neighbours_there_Å": "O 2.09, O 2.21", "guest_moves_Å": 2.1, "film's_largest_move_Å": 0.7, "lesser_sites_passed": 1}, {"top_eV": 0.57, "neighbours_at_the_top_Å": "O 2.17, O 2.59", "next_site_eV": 0.1, "neighbours_there_Å": "O 2.08, O 2.10", "guest_moves_Å": 1.7, "film's_largest_move_Å": 1.6, "lesser_sites_passed": 1}, {"top_eV": 0.87, "neighbours_at_the_top_Å": "O 2.07, O 2.46", "next_site_eV": 0.38, "neighbours_there_Å": "O 2.00, O 2.12", "guest_moves_Å": 1.4, "film's_largest_move_Å": 0.9}, {"top_eV": 1.58, "neighbours_at_the_top_Å": "O 2.21, O 2.25, O 2.37", "next_site_eV": 0.24, "neighbours_there_Å": "O 2.03, O 2.07", "guest_moves_Å": 5.8, "film's_largest_move_Å": 1.4, "lesser_sites_passed": 3}, {"top_eV": 1.33, "neighbours_at_the_top_Å": "O 2.04, O 2.30", "next_site_eV": 0.95, "neighbours_there_Å": "O 1.97, O 2.08", "guest_moves_Å": 2.0, "film's_largest_move_Å": 0.5}, {"top_eV": 1.12, "neighbours_at_the_top_Å": "O 2.03, O 2.33", "next_site_eV": 0.14, "neighbours_there_Å": "O 2.01, O 2.13", "guest_moves_Å": 1.9, "film's_largest_move_Å": 0.5}], "film's_bonds_changed_at_the_end": "none", "lasting_change_in_the_film_eV": 0.0}}}, "doubts": ["Some of these results are doubtful; see the notes after them."], "notes_on_the_results": {"doubts": ["In cell 1 a clearly lower chain also goes 10 Å, but was followed only as far as a shallow site, so the barrier may be too high."]}, "run_times": ["further relaxations at one charge, in r²SCAN at the searches' cutoff, in our DFT code, 2 runs (114 atoms): 102 to 107 s each on one H100.", "a stretch of the search for hops, in r²SCAN at the searches' cutoff, in our DFT code, 3 runs (114 atoms): 386 to 848 s each on one H100.", "bands that could complete a lower chain, in r²SCAN at the searches' cutoff, in our DFT code (114 atoms): 41 s on one H100.", "single points in r²SCAN, with the search for lower states, in our DFT code, 8 runs (113 to 114 atoms): 48 to 539 s each on 8 vCPUs (AMD EPYC 9755).", "single points in r²SCAN, then r²SCAN+rVV10, then PBEsol, with the search for lower states, in our DFT code, 4 runs (114 atoms): 109 to 157 s each on 8 vCPUs (AMD EPYC 9755).", "single points in HSE06, then DD-PBE0, with the search for lower states, in our DFT code, 4 runs (114 atoms): 22 to 34 s each on one H100.", "relaxations of the film with the guest taken out, in r²SCAN at the searches' cutoff, in our DFT code, 2 runs (113 atoms): 215 to 367 s each on 4 vCPUs (AMD EPYC 9755).", "searches for saddles and their ends with a learned potential, and not DFT, 2 runs (114 atoms): 244 to 291 s each on one shared H100.", "saddles from proposed paths, in r²SCAN at the searches' cutoff, in our DFT code (114 atoms): 90 s on one H100."]}